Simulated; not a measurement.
{"material": "WTeSe on ZrSe₂", "family": "stacked monolayers of transition-metal dichalcogenides", "design": {"first": "ZrSe2", "second": "WTeSe"}, "what": "The band offsets of one monolayer on another. The barrier for an electron is the second sheet's conduction edge less the first's, and for a hole the first's valence edge less the second's. Where a sheet's two faces are of different elements, the one named last faces the other sheet. A polar sheet's free structure may be given either way up. No sheet's stability was tested. Structures are Cartesian, in Å.", "method": "Each free sheet is relaxed in r²SCAN+rVV10 within its structure type, after a rough relaxation in PBEsol. Its band edges against the vacuum are HSE06's, with r²SCAN's shift by spin–orbit coupling. A slightly strained common cell, relaxed in r²SCAN+rVV10, adds the dipole that joining makes. It stands for a twisted or incommensurate stack, on which the spacing and binding depend. The sheets' mixing of states and screening of each other are left out, as are excitons, and an alloy is one ordered cell. All is in VASP, without spin polarisation.", "check_against_measurements": {"summary": "Five measured barriers for electrons, all between dichalcogenides of Mo, W or Pt, were missed by 0.07 eV on average, and the difference between two that share a sheet by 0.13 eV, against 0.29 for predicting no change. Three are differences of excitons' energies that neglect their binding, so are probably too small (Baranowski 2017, Catanzaro 2023, Zhao 2024), one is converted from a valence offset (Li 2021, with Goryca 2019's gaps), and the only one from tunnelling spectra was missed by 0.26 eV (Zhang 2025). No polar sheet, no sheet of Zr, Hf or Pd, and no gap or binding energy was checked.", "properties": {"barrier for electrons": {"bar": "missed, with only five measured junctions and four independent changes, where it asks for six of each (their error in a change was 0.13 eV, against 0.29 for predicting none)", "least_change_taken_as_resolved": "0.3 eV"}}, "failed": {"barrier for holes": "an error in a change of 1.12 eV, against a bar of 0.35 and 1.07 for predicting no change, mostly through three doubtful measurements among nine"}}, "first": {"name": "ZrSe2", "formula": "ZrSe2", "structure_type": "octahedra, like CdI₂", "edges_against_the_facing_vacuum_eV": {"r2SCAN": {"valence": -5.984, "conduction": -5.126}, "HSE06": {"valence": -6.212, "conduction": -4.981}, "HSE06_with_spin_orbit_shift": {"valence": -6.053, "conduction": -4.978}}, "edges_in_this_cell's_zone": ["Γ", "M"], "gap_eV": 1.075, "least_direct_gap_eV": 1.757, "vacuum_rise_from_far_to_facing_side_eV": -0.0, "before_relaxing": {"symbols": ["Se", "Zr", "Se"], "cell": [[3.8896, 0.0, 0.0], [-1.9448, 3.368492, 0.0], [0.0, 0.0, 17.069465]], "positions": [[0.0, 2.245662, 7.0], [0.0, 0.0, 8.534733], [1.9448, 1.122831, 10.069465]]}, "relaxed": {"symbols": ["Se", "Zr", "Se"], "cell": [[3.796468, 0.0, 0.0], [-1.898234, 3.287837, 0.0], [0.0, 0.0, 17.132523]], "positions": [[-0.0, 2.191892, 7.0], [-0.0, 0.0, 8.566262], [1.898234, 1.095946, 10.132523]]}}, "second": {"name": "WTeSe", "formula": "WTeSe", "structure_type": "trigonal prisms, like MoS₂", "edges_against_the_facing_vacuum_eV": {"r2SCAN": {"valence": -5.487, "conduction": -4.011}, "HSE06": {"valence": -5.675, "conduction": -3.876}, "HSE06_with_spin_orbit_shift": {"valence": -5.42, "conduction": -3.926}}, "edges_in_this_cell's_zone": ["K", "K"], "gap_eV": 1.493, "least_direct_gap_eV": 1.493, "vacuum_rise_from_far_to_facing_side_eV": 0.772, "before_relaxing": {"symbols": ["Se", "W", "Te"], "cell": [[3.3667, 0.0, 0.0], [-1.68335, 2.915648, 0.0], [0.0, 0.0, 17.626594]], "positions": [[-0.0, 1.943765, 7.0], [0.0, 0.0, 8.681272], [-0.0, 1.943765, 10.626594]]}, "relaxed": {"symbols": ["Se", "W", "Te"], "cell": [[3.420132, 0.0, 0.0], [-1.710066, 2.961921, 0.0], [0.0, 0.0, 17.471381]], "positions": [[-0.0, 1.974614, 7.0], [-0.0, 0.0, 8.614194], [-0.0, 1.974614, 10.471381]]}}, "alignment": "type II, with electrons in ZrSe₂ and holes in WTeSe, 0.55 eV apart", "barriers_from_first_into_second_eV": {"electron": 0.946, "hole": -0.528}, "stack": {"principal_strains": [[0.0108, 0.0108], [-0.0105, -0.0105]], "spacing_A": 3.441, "rigid_binding_meV_per_A2": 15.67, "rise_of_second_sheet_by_the_dipole_eV": -0.105, "before_relaxing": {"symbols": ["Se", "Zr", "Se", "Se", "Zr", "Se", "Se", "Zr", "Se", "Se", "Zr", "Se", "Se", "Zr", "Se", "Se", "Zr", "Se", "Se", "Zr", "Se", "Se", "W", "Te", "Se", "W", "Te", "Se", "W", "Te", "Se", "W", "Te", "Se", "W", "Te", "Se", "W", "Te", "Se", "W", "Te", "Se", "W", "Te", "Se", "W", "Te"], "cell": [[10.153026, 0.0, 0.0], [-5.076513, 8.792779, 0.0], [0.0, 0.0, 23.879904]], "positions": [[4.351296, 0.837407, 7.0], [6.526945, 1.256111, 8.566262], [5.076512, 2.930926, 10.132523], [3.62608, 4.605741, 7.0], [5.801729, 5.024445, 8.566262], [4.351296, 6.69926, 10.132523], [0.725215, 2.093519, 7.0], [2.900864, 2.512223, 8.566262], [1.450432, 4.187038, 10.132523], [2.900864, 8.374075, 7.0], [0.0, 0.0, 8.566262], [8.702593, 1.674815, 10.132523], [-1e-06, 5.861853, 7.0], [2.175648, 6.280557, 8.566262], [0.725216, 7.955372, 10.132523], [7.25216, 3.34963, 7.0], [-0.725216, 3.768334, 8.566262], [-2.175649, 5.443149, 10.132523], [-3.626081, 7.117964, 7.0], [-1.450432, 7.536668, 8.566262], [2.175648, 0.418704, 10.132523], [-1.382171, 5.054877, 13.408523], [-3.074342, 6.031853, 15.022717], [-1.382171, 5.054877, 16.879904], [2.002171, 5.054877, 13.408523], [0.31, 6.031853, 15.022717], [2.002171, 5.054877, 16.879904], [5.386513, 5.054877, 13.408523], [3.694342, 6.031853, 15.022717], [5.386513, 5.054877, 16.879904], [0.31, 2.123951, 13.408523], [-1.382171, 3.100926, 15.022717], [0.31, 2.123951, 16.879904], [3.694342, 2.123951, 13.408523], [2.002171, 3.100926, 15.022717], [3.694342, 2.123951, 16.879904], [7.078684, 2.123951, 13.408523], [5.386513, 3.100926, 15.022717], [7.078684, 2.123951, 16.879904], [-3.074342, 7.985804, 13.408523], [0.31, 0.17, 15.022717], [-3.074342, 7.985804, 16.879904], [0.31, 7.985804, 13.408523], [3.694342, 0.17, 15.022717], [0.31, 7.985804, 16.879904], [3.694342, 7.985804, 13.408523], [7.078684, 0.17, 15.022717], [3.694342, 7.985804, 16.879904]]}, "relaxed": {"symbols": ["Se", "Zr", "Se", "Se", "Zr", "Se", "Se", "Zr", "Se", "Se", "Zr", "Se", "Se", "Zr", "Se", "Se", "Zr", "Se", "Se", "Zr", "Se", "Se", "W", "Te", "Se", "W", "Te", "Se", "W", "Te", "Se", "W", "Te", "Se", "W", "Te", "Se", "W", "Te", "Se", "W", "Te", "Se", "W", "Te", "Se", "W", "Te"], "cell": [[10.153026, 0.0, 0.0], [-5.076513, 8.792779, 0.0], [0.0, 0.0, 24.046004]], "positions": [[4.349939, 0.838694, 7.002107], [6.525317, 1.256447, 8.554454], [5.078568, 2.931617, 10.108339], [3.62647, 4.606116, 7.001706], [5.801856, 5.023168, 8.553834], [4.351025, 6.697465, 10.106055], [0.724809, 2.093048, 7.001296], [2.900426, 2.513261, 8.554569], [1.447371, 4.182364, 10.101828], [2.902237, 8.374773, 7.001829], [1.8e-05, 0.000144, 8.554117], [8.703576, 1.674323, 10.107815], [-0.000472, 5.860824, 7.0], [2.176164, 6.281593, 8.5532], [0.728658, 7.954971, 10.093486], [7.251788, 3.347764, 7.001615], [-0.724887, 3.767644, 8.554075], [-2.180278, 5.446047, 10.099594], [-3.626638, 7.118459, 7.001735], [-1.451048, 7.535768, 8.55344], [2.175865, 0.422219, 10.104605], [-1.377485, 5.05264, 13.549005], [-3.07381, 6.029878, 15.171599], [-1.382326, 5.054163, 17.045405], [2.005744, 5.059425, 13.547106], [0.311568, 6.031604, 15.174681], [2.002799, 5.05471, 17.04519], [5.387949, 5.05392, 13.538975], [3.696979, 6.033547, 15.170856], [5.386448, 5.054589, 17.044527], [0.31257, 2.124477, 13.538472], [-1.381311, 3.099158, 15.170169], [0.310055, 2.123715, 17.043648], [3.692567, 2.123249, 13.540719], [2.002834, 3.101602, 15.170074], [3.69406, 2.124263, 17.044542], [7.076223, 2.124765, 13.540304], [5.385891, 3.101278, 15.169936], [7.078388, 2.124187, 17.044352], [-3.074923, 7.980338, 13.543971], [0.310274, 0.170416, 15.168973], [-3.07504, 7.985525, 17.044527], [0.306348, 7.986286, 13.555179], [3.691898, 0.17082, 15.172557], [0.309745, 7.986173, 17.046004], [3.692217, 7.988661, 13.54167], [7.078781, 0.171726, 15.171864], [3.694532, 7.986097, 17.044217]]}}, "run_times": ["r²SCAN+rVV10 relaxation of a free sheet in VASP, on 8×8 k-points (3 atoms): 303 s on 16 vCPUs (Intel Xeon).", "r²SCAN and HSE06 bands of a free sheet in VASP, on 12×12 k-points (3 atoms): 206 s on 16 vCPUs (AMD EPYC).", "r²SCAN bands of a free sheet with spin–orbit coupling in VASP, on 24×24 k-points (3 atoms): 168 s on 16 vCPUs (AMD EPYC).", "r²SCAN+rVV10 relaxation of a free sheet in VASP, on 9×9 k-points (3 atoms): 325 s on 16 vCPUs (Intel Xeon).", "r²SCAN and HSE06 bands of a free sheet in VASP, on 18×18 k-points (3 atoms): 241 s on 16 vCPUs (Intel Xeon).", "r²SCAN bands of a free sheet with spin–orbit coupling in VASP, on 36×36 k-points (3 atoms): 333 s on 16 vCPUs (AMD EPYC).", "r²SCAN+rVV10 search for the stack's spacing in VASP, on 2×2 k-points (48 atoms): 1,453 s on 16 vCPUs (AMD EPYC).", "r²SCAN+rVV10 relaxation of the stack in VASP, on 2×2 k-points (48 atoms): 1,173 s on 16 vCPUs (Intel Xeon).", "r²SCAN+rVV10 energy and dipole of the stack in VASP, on 2×2 k-points (48 atoms): 674 s on 16 vCPUs (AMD EPYC).", "r²SCAN+rVV10 energy and dipole of the stack's lower sheet in VASP, on 2×2 k-points (21 atoms): 364 s on 16 vCPUs (AMD EPYC).", "r²SCAN+rVV10 energy and dipole of the stack's upper sheet in VASP, on 2×2 k-points (27 atoms): 381 s on 16 vCPUs (AMD EPYC)."]}